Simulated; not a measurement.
{"formula": "NaAl11O17", "space_group": "R3m", "property": "band gap", "method": {"name": "HSE06, without phonons or spin–orbit coupling, but for the values that name the coupling", "program": "dft"}, "notes": ["Coordinates of k are in the reciprocal axes of the conventional cell."], "structure": {"cell": {"a": 5.597, "c": 33.875}, "sites": [["Na", "3a", 0, 0, -0.0001], ["Al", "3a", 0, 0, 0.1754], ["Al", "3a", 0, 0, 0.2746], ["Al", "3a", 0, 0, 0.3743], ["Al", "3a", 0, 0, 0.475], ["Al", "3a", 0, 0, 0.8249], ["Al", "9b", 0.1653, 0.8347, 0.5627], ["Al", "9b", 0.1672, 0.8328, 0.754], ["O", "3a", 0, 0, 0.1215], ["O", "3a", 0, 0, 0.3246], ["O", "3a", 0, 0, 0.528], ["O", "3a", 0, 0, 0.7306], ["O", "3a", 0, 0, 0.9203], ["O", "9b", 0.156, 0.844, 0.8579], ["O", "9b", 0.1629, 0.8371, 0.0607], ["O", "9b", 0.1677, 0.8323, 0.2541], ["O", "9b", 0.1761, 0.8239, 0.458]], "relaxed_in": "r²SCAN", "starting_structure": "a calculated one from the Materials Project"}, "values": {"band_gap_eV": 6.37, "gap_type": "indirect", "valence_top_at": "zone-boundary point k = (0, 0, 1.5)", "conduction_bottom_at": "Γ", "least_direct_gap_eV": 6.41, "least_direct_gap_at": "Γ", "band_gap_with_spin_orbit_eV": 6.36}, "measured": ["Measured on NaAl11O17 (β-alumina, P63/mmc): band gap 6.0 eV."], "ground_state": {"method": "r²SCAN", "program": "dft", "energy_above_hull_meV_per_atom": 17, "band_gap_eV": 5.34, "magnetic_order": "none"}, "notes_on_the_results": {"notes": ["At their nearest, the two edges' k-points lie 0.28 Å⁻¹ apart.", "The gap with spin–orbit coupling is HSE06's, less the 0.01 eV that the coupling takes from the gap in r²SCAN on this structure."], "on_the_method": {"known_error": "In our tests on 19 crystals other than halides to which it gave over 6 eV, HSE06 missed the measured gap, mostly an edge of absorption, by 0.65 eV on average, and was usually too narrow."}}, "run_times": {"this_property": ["HSE06 single point with band energies, 2 runs (29 atoms, 25 k-points): 13 s (bands at 1 k-point) and 31 s (bands at 3 k-points) on 16 vCPUs.", "r²SCAN+SOC single point with band energies (29 atoms, 32 k-points, with a search for the band edges over many further k-points): 91 s on 16 vCPUs (Intel Xeon).", "Together these used 36 vCPU-minutes.", "Of these, the runs added for a study of the band edges with spin–orbit coupling (methods run: r²SCAN+SOC) used 24 vCPU-minutes.", "A calculation may also rest on runs that weren't added for it."]}}